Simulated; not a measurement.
{"formula": "Rb2PtCl6", "space_group": "Fm-3m", "property": "point defect", "of": {"defect": "Cl vacancy"}, "method": {"name": "DD-RSH-CAM supercell at one k-point, with the atoms held where r²SCAN+rVV10 left them after a search in PBEsol, and corrected for its size", "program": "VASP 6.6.1, with our DFT code for the band gap and the permittivities, and pydefect 0.10.1 for the correction", "known_error": "Seven anion vacancies' levels were 0.2 eV from measured ones on average."}, "notes": ["Charges from +1 to −1 were calculated, in a supercell of 54 atoms whose images lie 12.0 Å apart. There, at one mean-value k-point, away from Γ, VASP relaxed five defect structures with PBEsol, and then, with r²SCAN+rVV10, the best at each charge that the defect held. A relaxation stops, often at its first step in the second functional, once it is predicted to gain under 4 meV more in the first or 8 meV in the second, and that gain is counted. One that runs out of steps may have up to 50 meV left. The size correction (after Kumagai and Oba) uses a static permittivity of 5.4.", "The remaining notes are on the crystal's structure and ground state.", "In our tests on compounds of Rh, Ir, Pd, Pt or Au with oxygen or a halogen, the gap in r²SCAN+rVV10 was typically 30 to 50% narrower than HSE06's, which may itself be too wide.", "With spin–orbit coupling a gap in r²SCAN+rVV10 is usually too narrow, so it needn't be nearer the real one than the gap without."], "caution": "Some of these results are doubtful; see the notes after them.", "structure": {"cell": {"a": 9.824}, "sites": [["Rb", "8c", 0.25, 0.25, 0.25], ["Pt", "4a", 0, 0, 0], ["Cl", "24e", 0.2374, 0, 0]], "relaxed_in": "r²SCAN+rVV10", "starting_structure": "a measured one from the Crystallography Open Database"}, "values": {"host_band_gap_eV": 4.88, "stable_charges": [1, 0, -1], "transition_levels": [{"charges": "+1/0", "above_valence_band_eV": 1.91, "below_conduction_band_eV": 2.97}, {"charges": "0/-1", "above_valence_band_eV": 4.09, "below_conduction_band_eV": 0.79}]}, "ground_state": {"method": "r²SCAN+rVV10", "program": "our DFT code", "energy_above_hull_meV_per_atom": 0, "magnetic_order": "none"}, "notes_on_the_results": {"notes": ["VASP then ran DD-RSH-CAM on three of the defect's structures and on the perfect cell, with the atoms held. Those are the states that were stable in r²SCAN or might become so, and the hybrid hasn't tested any other charge. The valence-band top is the perfect cell's highest level, moved by r²SCAN's step from its k-point to the true top, and the gap of 4.9 eV is DD-RSH-CAM's by our DFT code. These values leave out spin–orbit coupling, which narrows the ground state's gap by 0.14 eV. DD-RSH-CAM's share of exact exchange falls from 100% at short range to 31% at long range, which is the inverse of the crystal's electronic permittivity, and is half way between at 0.4 Å. Where a band edge is made of d levels whose shell isn't full, DD-RSH-CAM's gap can be far too wide: by 1 to 3 eV in the monoxides from MnO to NiO (Liu et al., 2020, J. Phys.: Condens. Matter 32, 015502). In our tests it is 0.7 eV too wide in TiO₂, whose shell is empty, and in LiCoO₂, whose cobalt has no moment, it is 6.5 eV where HSE06 gives 4.2.", "As the Fermi level rises through the gap, the defect's charge goes from +1 to 0, then −1. (+1/0) lies 1.91 eV above the valence-band top and 2.97 eV below the conduction-band bottom. (0/−1) lies 4.09 eV above the valence-band top and 0.79 eV below the conduction-band bottom.", "Counting from the valence-band top, the study from r²SCAN+rVV10's energies, in HSE06's gap of 3.2 eV, has (+1/0) at 1.09 eV; (0/−1) at 2.95 eV. That puts (+1/0) 2.06 eV and (0/−1) 0.21 eV below HSE06's conduction-band bottom.", "At a charge of +1, its nearest Pt (at first 2.33 Å away) moves about 0.1 Å outwards. At a charge of 0, with one unpaired electron and 95% of the atoms' spin on one Pt and one Cl, its nearest Pt (at first 2.33 Å away) moves about 0.05 Å inwards. At a charge of −1, its nearest Pt (at first 2.33 Å away) moves about 0.25 Å inwards.", "In the study in r²SCAN, the last electron at a charge of −1 is bound hardly more deeply, if at all, than one that traps itself in the perfect crystal, which gains 0.26 eV with its self-interaction avoided. So it may belong or pass to the host, and that charge may not be stable."]}, "run_times": {"this_property": ["Our DFT code, r²SCAN DFPT permittivity and Born charges with their ground state (9 atoms, 4×4×4 k-mesh, further k-points of its own for the field's response): 17 s on 4 vCPUs (AMD EPYC).", "Our DFT code, RPA@r²SCAN dielectric matrix at one q-point with its ground state (9 atoms, 4 k-points, 989 empty bands, 150 eV screening cutoff): 12 s on 16 vCPUs (Intel Xeon).", "Our DFT code, DD-RSH-CAM single point (9 atoms, 4×4×4 k-mesh): 26 s on 16 vCPUs (AMD EPYC).", "Our DFT code, r²SCAN single point, 2 runs (9 atoms): 5 s (4×4×4 k-mesh) and 9 s (6×6×6 k-mesh) on 4 vCPUs (AMD EPYC).", "Our DFT code, r²SCAN single point with band energies, 2 runs (9 atoms, 4×4×4 k-mesh): 6 s (bands at 3 k-points) and 9 s (bands at 20 k-points) on 4 vCPUs (AMD EPYC).", "Our DFT code, HSE06 single point (9 atoms, 4×4×4 k-mesh): 18 s on 16 vCPUs (AMD EPYC).", "Our DFT code, r²SCAN single point with band energies (9 atoms, 5×5×5 k-mesh, bands at 4 k-points): 9 s on 4 vCPUs (AMD EPYC).", "Our DFT code, r²SCAN DFPT Γ-point phonons, permittivity and Born charges with their ground state (9 atoms, 4×4×4 k-mesh, further k-points of its own for the field's response): 18 s on 16 vCPUs (AMD EPYC).", "pydefect, finite-size charge corrections, 6 runs: 2 to 3 s each on 4 vCPUs, summing to 14 s.", "Its runs, timed or not, include those on the perfect crystal, and the semilocal search for the defect's structures."]}}